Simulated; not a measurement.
{"formula": "K2Pb3Cl8", "space_group": "C2/m", "property": "spin–orbit splittings at the band edges", "method": {"name": "r²SCAN with spin–orbit coupling", "program": "dft", "known_error": "In our tests on 11 semiconductors with no atom heavier than tellurium, r²SCAN's split-off energies were typically 5% under the measured ones (in Carrier and Wei, arXiv:cond-mat/0403409), while its gaps are usually too narrow, and its spin splittings have had only one test against measurement (Sakano et al., arXiv:1205.3005)."}, "notes": ["The bands, and so the gap, were made self-consistent with spin–orbit coupling, with no atom moved.", "The crystal has an inversion, which with time reversal keeps every level twofold, so no band's spins are split.", "Coordinates of k are in the reciprocal axes of the conventional cell.", "The remaining notes are on the crystal's structure and ground state.", "Without spin–orbit coupling, the gap in r²SCAN+rVV10 of a halide of Tl or Pb is typically about 10% too narrow.", "With spin–orbit coupling a gap in r²SCAN+rVV10 is usually too narrow, so it needn't be nearer the real one than the gap without."], "structure": {"cell": {"a": 15.239, "b": 8.548, "c": 7.221, "beta": 109.54}, "sites": [["K", "4i", 0.2686, 0, 0.8422], ["Pb", "2a", 0, 0, 0], ["Pb", "4h", 0, 0.2614, 0.5], ["Cl", "4i", 0.1125, 0, 0.4153], ["Cl", "4i", 0.3848, 0, 0.5604], ["Cl", "8j", 0.1164, 0.2295, 0.905]], "relaxed_in": "r²SCAN+rVV10", "starting_structure": "a calculated one from the Open Quantum Materials Database"}, "values": {"r²SCAN_gap_without_the_coupling_eV": 3.83, "r²SCAN_gap_with_the_coupling_eV": 3.36, "valence_top_at": "near k = (0.05, 0.3, 0.02)", "conduction_bottom_at": "zone-boundary point k = (1, 0, 0)", "valence_spin_splitting_meV": 0, "valence_spin_splitting_coefficient_α_eV_Å": 0, "conduction_spin_splitting_meV": 0, "conduction_spin_splitting_coefficient_α_eV_Å": 0}, "ground_state": {"method": "r²SCAN+rVV10", "program": "dft", "energy_above_hull_meV_per_atom": 71, "magnetic_order": "none"}, "notes_on_the_results": {"notes": ["Without the coupling, neither edge is a threefold level that lies clear of the other bands, so no split-off energy is given."]}, "run_times": {"this_property": ["r²SCAN single point (13 atoms, 24 k-points): 18 s on 4 vCPUs (Intel Xeon).", "r²SCAN single point (13 atoms, 100 k-points): 7 s on 16 vCPUs (Intel Xeon).", "r²SCAN single point with band energies, 3 runs (13 atoms, 24 k-points): from 13 s (bands at 36 k-points) to 20 s (bands at 78 k-points) on 16 vCPUs (Intel Xeon), summing to 47 s.", "r²SCAN+SOC single point with band energies (13 atoms, 24 k-points, with a search for the band edges over many further k-points): 24 s on 16 vCPUs (Intel Xeon).", "Together these used 22 vCPU-minutes."]}}